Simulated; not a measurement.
{"formula": "Rb5CmO4", "space_group": "Pmmn", "property": "band gap", "method": {"name": "HSE06, without phonons or spin–orbit coupling, but for the values that name the coupling", "program": "dft", "known_error": "We have no test on such magnets, and in our tests on four magnetic dioxides of actinides HSE06 missed the measured gap by 0.3 eV on average."}, "notes": ["That is with the moments along c, and is only an estimate, since a magnet's band edges may be other states in the two methods.", "Coordinates of k are in the reciprocal axes of the conventional cell.", "The remaining notes are on the crystal's structure and ground state.", "Nearly all the compounds of Cm from which the hull is built are copies of like elements' compounds, so a missing competing phase is likelier than usual.", "r²SCAN+rVV10 can choose the wrong magnetic order, or give one to a crystal that really has none."], "caution": "The crystal's structure or ground state is in some doubt; see the notes after the results.", "values": {"band_gap_eV": 2.53, "gap_type": "indirect", "valence_top_at": "zone-boundary point k = (0, 0.5, 0.5)", "conduction_bottom_at": "Γ", "least_direct_gap_eV": 2.61, "least_direct_gap_at": "Γ", "band_gap_with_spin_orbit_eV": 2.08}, "structure": {"origin_choice": 2, "cell": {"a": 8.479, "b": 8.99, "c": 6.56}, "sites": [["Rb", "2a", 0.25, 0.25, 0.1692], ["Rb", "8g", 0.0145, 0.5614, 0.2598], ["Cm", "2b", 0.25, 0.75, 0.7858], ["O", "4e", 0.25, 0.5413, 0.967], ["O", "4f", 0.5292, 0.25, 0.3922]], "relaxed_in": "r²SCAN+rVV10", "starting_structure": "a guess, made by putting other elements into another crystal's structure, with its cell estimated from like compounds, by learned potentials and a fit to DFT's volumes"}, "ground_state": {"method": "r²SCAN+rVV10", "program": "dft", "energy_above_hull_meV_per_atom": 0, "band_gap_eV": 1.26, "band_gap_with_spin_orbit_eV": 0.81, "magnetic_order": "antiferromagnetic", "kind_of_order_is_decided_in_this_method": false}, "notes_on_the_results": {"notes": ["The gap with spin–orbit coupling is HSE06's, less the 0.45 eV that the coupling takes from the gap in r²SCAN+rVV10 on this structure.", "The remaining notes are on the crystal's structure and ground state.", "The magnetic order is undecided, since the lowest states are too close to rank with confidence."]}, "run_times": {"this_property": ["HSE06 single point (20 atoms, 16 k-points, spin-polarised): 2.6 min on 16 vCPUs (AMD EPYC)."]}}